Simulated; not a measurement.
{"formula": "C32H36Al2Cl2CrN2S2", "space_group": "P-1", "property": "band gap", "method": {"name": "HSE06, without phonons or spin–orbit coupling", "program": "dft", "known_error": "In our tests on 44 magnetic insulators of 3d metals, HSE06 missed the measured gap, mostly an edge of absorption, by 0.7 eV on average, and was usually too wide."}, "notes": ["The least direct gap is taken within one spin.", "Excitations within a partly filled d shell can absorb light far below this gap.", "Coordinates of k are in the reciprocal axes of the conventional cell.", "The remaining notes are on the crystal's structure and ground state.", "r²SCAN+rVV10 can choose the wrong magnetic order, or give one to a crystal that really has none."], "caution": "The crystal's structure or ground state is in some doubt; see the notes after the results.", "values": {"band_gap_eV": 3.77, "gap_type": "indirect, but nearly direct", "valence_top_at": "zone-boundary point k = (0, 0.5, 0)", "conduction_bottom_at": "zone-boundary point k = (0, 0, 0.5)", "least_direct_gap_eV": 3.79, "least_direct_gap_at": "zone-boundary point k = (0, 0, 0.5)"}, "structure": {"cell": {"a": 9.159, "b": 9.781, "c": 9.785, "alpha": 106.31, "beta": 94.19, "gamma": 107.3}, "sites": [["N", "2i", 0.0276, 0.2168, 0.1442], ["H", "2i", 0.0346, 0.1662, 0.558], ["H", "2i", 0.1354, 0.3721, 0.8015], ["H", "2i", 0.15, 0.3293, 0.5295], ["H", "2i", 0.1889, 0.8902, 0.1004], ["H", "2i", 0.1958, 0.0198, 0.4103], ["H", "2i", 0.2651, 0.7191, 0.6569], ["H", "2i", 0.2815, 0.8493, 0.5636], ["H", "2i", 0.2838, 0.1431, 0.0776], ["H", "2i", 0.3213, 0.1948, 0.4087], ["H", "2i", 0.3011, 0.1574, 0.5738], ["H", "2i", 0.3331, 0.5012, 0.025], ["H", "2i", 0.3559, 0.7606, 0.1744], ["H", "2i", 0.3903, 0.9346, 0.8913], ["H", "2i", 0.4, 0.0652, 0.7977], ["H", "2i", 0.408, 0.6603, 0.4168], ["H", "2i", 0.3805, 0.4407, 0.6545], ["H", "2i", 0.4461, 0.6999, 0.8262], ["H", "2i", 0.5119, 0.9445, 0.7604], ["Cr", "1a", 0, 0, 0], ["Al", "2i", 0.0535, 0.8411, 0.6886], ["C", "2i", 0.0543, 0.5599, 0.8244], ["C", "2i", 0.0672, 0.7066, 0.9066], ["C", "2i", 0.1038, 0.206, 0.4809], ["C", "2i", 0.1486, 0.4859, 0.8671], ["C", "2i", 0.1768, 0.777, 0.0329], ["C", "2i", 0.1888, 0.3104, 0.193], ["C", "2i", 0.2273, 0.4576, 0.2879], ["C", "2i", 0.2373, 0.1414, 0.4679], ["C", "2i", 0.2587, 0.5584, 0.9924], ["C", "2i", 0.2638, 0.8338, 0.6689], ["C", "2i", 0.272, 0.7037, 0.0755], ["C", "2i", 0.3087, 0.256, 0.1528], ["C", "2i", 0.3815, 0.5469, 0.3429], ["C", "2i", 0.3986, 0.9502, 0.7852], ["C", "2i", 0.4629, 0.3447, 0.2073], ["C", "2i", 0.4995, 0.4899, 0.3028], ["S", "2i", 0.077, 0.5275, 0.3398], ["Cl", "2i", 0.0945, 0.0922, 0.8143]], "relaxed_in": "r²SCAN+rVV10", "starting_structure": "a measured one from the Crystallography Open Database"}, "ground_state": {"method": "r²SCAN+rVV10", "program": "dft", "energy_above_hull_meV_per_atom": 220, "band_gap_eV": 2.49, "magnetic_order": "ferromagnetic", "kind_of_order_is_decided_in_this_method": false}, "notes_on_the_results": {"notes": ["Both edges belong to the majority spin.", "The remaining notes are on the crystal's structure and ground state.", "Its volume ends 6% smaller than in the measured structure from which it began. The calculation leaves out thermal and zero-point expansion.", "The magnetic order is undecided, since the lowest states are too close to rank with confidence. The spins lie 9.2 Å or more apart and hardly couple, so they would be paramagnetic at all but the lowest temperatures."]}, "run_times": {"this_property": ["HSE06 single point with band energies (77 atoms, 8 k-points, bands at 5 k-points, spin-polarised): 2.2 min on 32 vCPUs (Intel Xeon)."]}}